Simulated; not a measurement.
{"formula": "Sc2Zn3Ga4", "space_group": "Cmce", "property": "plasma frequency and Fermi velocity", "method": {"name": "r²SCAN", "program": "The DFT code and BoltzTraP2 26.3.1", "known_error": "In our tests on 28 metals, its plasma frequencies missed the measured ones by 13% in the median and were mostly too high, most of all in the magnets Fe and FeSn, at 1.7 and 2.6 times the measured."}, "notes": ["BoltzTraP2 interpolated the bands from 6015 irreducible k-points. The sums over the Fermi surface are at 300 K, without spin–orbit coupling. The plasma frequency is Drude's, unscreened. All electrons are taken to have one mean free path λ, which isn't calculated. Correlations that make electrons heavier are left out."], "structure": {"cell": {"a": 5.525, "b": 14.787, "c": 7.368}, "sites": [["Sc", "8f", 0, 0.1017, 0.3968], ["Zn", "4a", 0, 0, 0], ["Zn", "8e", 0.25, 0.263, 0.25], ["Ga", "8e", 0.25, 0.4362, 0.25], ["Ga", "8f", 0, 0.1709, 0.0191]], "relaxed_in": "r²SCAN", "starting_structure": "a calculated one from the Alexandria database"}, "values": {"plasma_frequency_eV": 4.03, "rms_fermi_velocity_1e5_m_per_s": 5.52, "resistivity_times_mean_free_path_1e-16_ohm_m2": 17.9, "lowest_plasma_frequency_eV": 3.52, "highest_plasma_frequency_eV": 4.34, "resistivity_times_mean_free_path_along_best_axis_1e-16_ohm_m2": 15.6, "resistivity_times_mean_free_path_along_worst_axis_1e-16_ohm_m2": 23.1}, "ground_state": {"method": "r²SCAN", "program": "dft", "energy_above_hull_meV_per_atom": 72, "magnetic_order": "none"}, "notes_on_the_results": {"notes": ["The plasma frequency is 4.34 eV along a, 4.18 along c and 3.52 along b, with a root mean square of 4.03. On their own k-mesh, these sums have 0.34 states per eV and atom at the Fermi level.", "The resistivity times λ is 15.6 × 10⁻¹⁶ Ω m² along a, 16.4 along c and 23.1 along b, with a harmonic mean of 17.9."]}, "run_times": {"this_property": ["r²SCAN single point with band energies, 15 runs (18 atoms, 160 k-points): from 20 s (bands at 60 k-points) to 2.5 min (bands at 1,504 k-points) on 16 vCPUs (Intel Xeon), summing to 20 min.", "BoltzTraP2, band interpolation and Boltzmann transport, 5 runs (18 atoms, 9 bands): from 5 s (60 irreducible k-points) to 26 s (2,240 irreducible k-points) on 4 vCPUs (Intel Xeon), summing to 50 s.", "BoltzTraP2, band interpolation and Boltzmann transport (18 atoms, 9 bands, 6,015 irreducible k-points): 94 s on 32 vCPUs (AMD EPYC).", "Together these used 6.2 vCPU-hours."]}}